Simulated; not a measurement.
{"formula": "LaAu2GeSi", "space_group": "I4mm", "property": "relaxed structure and formation energy", "method": {"name": "r²SCAN", "program": "our DFT code", "known_error": "On alloys and other crystals with few anions or none in our tests, it missed measured formation enthalpies by 0.05 eV per atom and volumes by 1.5% on average. Its competing phases and elements may have used one too. Put on one zero, their energies agreed within 0.13 meV per atom in nine of ten, but about one magnetic run in fifty ended in another state."}, "notes": ["A learned potential took the relaxation's first steps, and DFT finished it. No distortion of lower symmetry was looked for, except any that an order of spins or orbitals brings, so the crystal may be unstable against one.", "The values with spin–orbit coupling rest on a further run, with no atom moved. All the others leave it out. In our tests on six compounds, our DFT code and VASP differed by 0.01 eV per atom on average in the coupling's effect on the formation energy.", "The hull is built from a list of measured and predicted phases of these elements, in the same method. Most of those were relaxed by a learned potential and then loosely by DFT, which in a few left the potential's cell as it was.", "In our tests the cohesive energies of 22 transition metals missed by 0.4 eV per atom on average, and a compound carries its elements' errors in proportion.", "The states at the Fermi level are averaged over about 0.1 eV.", "The formation energy is relative to double hcp La, fcc Au, diamond Ge and diamond Si.", "Our list of phases has no other structure of this formula, so none was compared."], "values": {"formation_energy_eV_per_atom": -0.675, "energy_above_hull_meV_per_atom": 0, "cohesive_energy_eV_per_atom": 4.54, "band_gap_eV": 0.0, "states_at_fermi_level_per_eV_per_atom": 0.27, "unenhanced_sommerfeld_coefficient_mJ_per_K2_per_mol_of_atoms": 0.64, "density_g_per_cm3": 10.38, "volume_Å3_per_atom": 20.26, "magnetic_order": "none", "formation_energy_with_spin_orbit_eV_per_atom": -0.69, "band_gap_with_spin_orbit_eV": 0.0, "states_at_fermi_level_with_spin_orbit_per_eV_per_atom": 0.28, "dimensions_of_bonding": 3, "is_polar": true, "nearest_neighbours_Å": {"Ge–Si": 2.42, "Au–Si": 2.53, "La–Ge": 3.32}, "neighbours": {"La": "4 Ge at 3.32 Å, 8 Au (4 at 3.36 and 4 at 3.46 Å) and 4 Si at 3.38 Å [1 more Si at 3.90 Å]", "Au": "2 Si at 2.53 Å, 2 Ge at 2.69 Å, 4 Au at 3.12 Å and 4 La (2 at 3.36 and 2 at 3.46 Å)", "Ge": "1 Si at 2.42 Å, 4 Au at 2.69 Å and 4 La at 3.32 Å", "Si": "1 Ge at 2.42 Å, 4 Au at 2.53 Å and 4 La at 3.38 Å [1 more La at 3.90 Å]"}, "lowest_mixture_of_other_formulas": [{"formula": "LaAu2Ge2", "space_group": "I4/mmm", "share_of_atoms": 0.5, "formation_energy_eV_per_atom": -0.643, "structure_is_by_analogy": true}, {"formula": "LaAu2Si2", "space_group": "I4/mmm", "share_of_atoms": 0.5, "formation_energy_eV_per_atom": -0.693, "structure_is_from": "the Materials Project"}], "energy_above_that_mixture_meV_per_atom": -7}, "structure": {"cell": {"a": 4.418, "c": 10.38}, "sites": [["La", "2a", 0, 0, 0], ["Au", "4b", 0, 0.5, 0.2439], ["Ge", "2a", 0, 0, 0.392], ["Si", "2a", 0, 0, 0.6247]], "relaxed_in": "r²SCAN", "before_relaxation": {"source": "a guess, made by putting other elements into another crystal's structure, and relaxing or resizing it with learned potentials", "space_group": "I4mm", "cell": {"a": 4.386, "c": 10.476}, "sites": [["La", "2a", 0, 0, 0], ["Au", "4b", 0, 0.5, 0.2439], ["Ge", "2a", 0, 0, 0.392], ["Si", "2a", 0, 0, 0.6227]]}}, "notes_on_the_results": {"notes": ["The relaxed crystal is itself among the listed phases, one built by analogy with a form of LaCo₂GeSi.", "No lower state came from starting with parallel spins."]}, "run_times": {"relaxation_and_ground_state": ["The learned potential PET-MAD, first guess at the structure, which DFT may not use (5 atoms): 12 s on 4 vCPUs (AMD EPYC).", "Our DFT code, r²SCAN single point, 5 runs (5 atoms): from 10 s (400 k-points, light settings) to 16 s (864 k-points) on 4 vCPUs (AMD EPYC), summing to 65 s.", "Our DFT code, r²SCAN relaxation (5 atoms, 400 k-points, 5 steps): 19 s on 4 vCPUs (AMD EPYC).", "Our DFT code, r²SCAN single point with band energies (5 atoms, 512 k-points, bands at 199 k-points): 23 s on 4 vCPUs (AMD EPYC).", "Our DFT code, r²SCAN single point with density of states (5 atoms, 243 k-points, 1,944-point k-mesh for the density of states): 16 s on 4 vCPUs (AMD EPYC).", "Our DFT code, r²SCAN+SOC single point with density of states (5 atoms, 243 k-points, 1,944-point k-mesh for the density of states): 20 s on 16 vCPUs (AMD EPYC).", "Together these used 14 vCPU-minutes."]}}